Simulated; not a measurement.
{"material": "amorphous Nb₅₀Ta₅₀ oxide", "nominal_atomic_percent": {"Nb": 14.29, "O": 71.43, "Ta": 14.29}, "how_its_cells_were_made": "The learned potential PET-MAD-S 1.6 cooled 6 melts of about 98 atoms (starting temperature 4000 to 4400 K) at 89 to 98 K/ps, with its pressure corrected to DFT's, to 45% of their starting temperature, and then to 300 K in a few ps. VASP, in r²SCAN+rVV10 without spin, then relaxed each glass's atoms and volume at 0 K. Springs kept the hot anions from pairing. So fast a quench leaves more disorder than a real glass has, and the composition may really crystallise or unmix.", "cell": "Number 6 of 6. One cell's values scatter about the glass's.", "atoms_in_the_cell": {"Nb": 14, "O": 70, "Ta": 14}, "structure": {"method": "A learned potential's quench, last relaxed in r²SCAN+rVV10 by our DFT code.", "cubic_cell_side_angstrom": 11.416, "positions_angstrom": {"Nb": [[7.9, 8.84, 10.54], [8.95, 5.85, 1.25], [4.92, 10.34, 6.0], [3.76, 2.98, 4.35], [9.13, 5.0, 4.81], [9.32, 8.38, 4.66], [4.15, 9.38, 2.5], [9.82, 4.23, 10.29], [9.83, 9.75, 8.18], [1.08, 1.56, 4.9], [5.23, 5.85, 2.34], [4.99, 2.44, 10.02], [11.19, 1.86, 7.74], [3.44, 1.33, 0.94]], "O": [[1.07, 5.71, 3.26], [4.6, 6.18, 7.18], [1.14, 1.73, 9.27], [0.07, 8.27, 4.2], [5.24, 1.9, 0.41], [3.74, 0.7, 10.16], [8.9, 7.95, 8.9], [10.5, 2.65, 11.04], [4.83, 7.54, 2.98], [8.87, 10.3, 9.75], [6.37, 8.83, 9.6], [4.62, 7.05, 9.77], [9.69, 2.78, 8.53], [2.03, 10.42, 8.81], [3.55, 11.03, 1.82], [0.59, 3.72, 7.28], [1.72, 3.35, 4.35], [5.11, 4.23, 9.61], [0.88, 11.17, 4.18], [6.95, 6.73, 7.78], [7.05, 5.67, 2.12], [8.89, 6.67, 3.82], [9.41, 6.79, 6.15], [1.75, 6.91, 0.86], [10.51, 0.1, 7.99], [9.84, 4.62, 2.65], [8.43, 4.32, 0.26], [5.99, 9.09, 6.81], [7.83, 9.84, 0.89], [7.91, 1.76, 6.52], [3.0, 2.99, 11.03], [0.59, 4.36, 10.03], [4.43, 4.68, 3.49], [1.53, 1.12, 0.6], [3.66, 8.61, 7.64], [8.12, 3.38, 4.33], [7.93, 0.59, 3.32], [1.47, 9.37, 6.35], [10.83, 4.52, 4.97], [11.34, 8.94, 8.65], [3.9, 2.41, 8.33], [8.55, 4.56, 6.64], [8.11, 7.25, 0.14], [10.83, 1.77, 5.91], [3.41, 2.39, 2.41], [6.14, 3.81, 7.2], [11.29, 2.07, 3.41], [5.59, 2.4, 4.38], [6.16, 0.05, 5.31], [9.61, 9.68, 3.2], [2.74, 4.95, 8.67], [7.57, 8.94, 4.23], [4.09, 11.36, 7.28], [1.59, 1.18, 6.87], [3.05, 1.27, 4.78], [9.44, 9.37, 6.31], [3.63, 9.73, 4.56], [1.18, 6.86, 7.39], [0.9, 3.75, 1.37], [10.42, 7.26, 1.81], [2.11, 7.66, 9.81], [2.15, 8.68, 2.82], [10.34, 5.73, 11.33], [3.68, 3.78, 6.04], [4.0, 8.66, 0.66], [6.72, 2.06, 9.22], [10.41, 5.63, 8.7], [8.14, 4.68, 9.11], [5.84, 10.05, 2.73], [4.3, 5.75, 0.72]], "Ta": [[8.74, 6.24, 7.86], [7.68, 3.09, 7.92], [5.32, 7.68, 8.13], [0.74, 7.27, 2.4], [7.28, 1.74, 4.73], [7.84, 10.21, 2.73], [0.18, 3.9, 3.08], [2.73, 0.69, 8.51], [1.09, 2.75, 11.14], [1.53, 9.51, 4.55], [1.83, 8.54, 8.16], [4.32, 4.39, 7.74], [0.91, 5.19, 8.29], [3.35, 7.17, 11.2]]}}, "density": {"method": "The volume that VASP's r²SCAN+rVV10 gave after the learned potential's quench.", "known_error": "It was 4% from the measured density (root mean square) in 45 oxide glasses and dense films.", "g_per_cm3": 5.53}, "thermal_conductivity": {"method": "Calculated by the harmonic theory of Allen and Feldman, in r²SCAN+rVV10 without spin, by our plane-wave PAW DFT code. That relaxed the cell's atoms again at its volume, to 0.003 eV/Å, and found its force constants by perturbation theory, at 500 eV and Γ. They were interpolated to 4×4×4 wavevectors, with the long-ranged forces of the Born charges. A mode's diffusivity sums its couplings to the others by the heat flux, and we gave that sum's delta function a Gaussian's standard deviation of 1.1 meV, which is four spacings of the lower half of the modes. The modes have Bose–Einstein statistics, and the structure is frozen at every temperature. Anharmonicity, the long free paths of sound waves, any electrons' heat and a film's interfaces are left out.", "known_error": "It usually reads low, and it failed its check on films. For about 55 bulk oxide glasses at room temperature, it gave a median 0.8 of the measured value, and 0.65 to 1.1 for eight in ten. About a quarter of those were measured as diffusivities, which we multiplied by our own heat capacities. For 19 oxide and nitride films the median was 0.8 too, but that range was 0.5 to 1.6, and it predicted the changes between one laboratory's films no better than assuming none. In–Zn and In–Ga–Zn oxides read 0.45 to 0.75, and no oxide of Hf or Zr could be checked. Other temperatures are nearly unchecked, and the cold values can be much lower still, as Si₃N₄'s was at 100 K.", "at_300_k_w_per_m_k": 0.677, "along_x_y_and_z_at_300_k_w_per_m_k": [0.679, 0.673, 0.678], "by_temperature_w_per_m_k": {"100 K": 0.361, "150 K": 0.485, "200 K": 0.571, "250 K": 0.632, "300 K": 0.677, "400 K": 0.735, "500 K": 0.768, "600 K": 0.789}}, "dielectric_response": {"method": "Perturbation theory in r²SCAN+rVV10 by our DFT code, on a shifted 2×2×2 mesh, with the ions' part from the harmonic modes at Γ. One soft mode can dominate that part in a cell.", "known_error": "These weren't themselves checked against measurements. In 356 oxide cells both constants were a median 2% above those of a method in VASP, whose static constant erred by about 25% against measured oxides. That one was 1.6 to 1.8 times too high for five of nine films with much La or Zr, and only 0.4 to 0.6 of the four highest measured constants, those of Nb₂O₅, SrTa₂O₆, LaLuO₃ and a bismuth borate.", "electronic_dielectric_constant": 4.23, "static_dielectric_constant": 22.7, "mean_born_charges_e": {"Nb": 6.18, "O": -2.54, "Ta": 6.5}}, "run_times": ["r²SCAN+rVV10 relaxation, perturbation theory with a field and Allen–Feldman sums in our DFT code (98 atoms): 595 s on 16 vCPUs (AMD EPYC)."]}